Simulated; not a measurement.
{"material": "amorphous Hf₆₆Si₂₉Al₅ oxide", "family": "optical oxide films and glasses", "design": {"base": "Hf", "second": "Si", "second_percent": 29, "third": "Al", "third_percent": 5, "fourth": null, "fourth_percent": 0}, "nominal_atomic_percent": {"Al": 1.68, "Hf": 22.18, "O": 66.39, "Si": 9.75}, "method": "One cell of this glass, which learned potentials quenched from the melt and DFT then relaxed. One cell's values scatter about the glass's. Springs kept the hot anions from pairing. So fast a quench leaves more disorder than a real glass has, and the composition may really crystallise or unmix. VASP then calculated the cells in r²SCAN+rVV10 at one k-point, without spin. A cell counts as relaxed if no force is over 0.15 eV/Å. A learned potential proposes how the ions follow a strain or a field, and directions in which it slides are pinned. That can leave one cell's modulus a fifth too high. The moduli are Voigt's averages, an upper bound. Neighbours are counted within 1.32 times the cation's usual distance to its three nearest anions, and their means are over the cations. The mean bond length averages each kind of bond's median. The formation energy is from the elements' crystals and molecules, whose runs had their own cutoff and k-meshes, with no correction. The electrons' responses are plain r²SCAN's. The spectrum is of independent electrons on a finer mesh, with the empty bands raised by HSE06's shift. Tauc's line is fitted where α is 30,000 to 200,000 per cm, and no gap is given where it ends well below the cells' lowest transitions. The index is at 633 nm, from ε∞ in a finite field, with that spectrum's dispersion.", "check_against_measurements": {"summary": "Against measurements on dense films and bulk glasses of oxides and oxynitrides, this method's mean error, and its root-mean-square error in a change, were: density 1% low and 5% (45 cases); Young's modulus 18% low and 21% (29 cases); index 1% high and 3% (34 cases); dielectric constant κ 3% low and 37% (76 cases); Tauc gap 13% low and 23% (31 cases, and 1 with no value). Over amorphous materials of all sorts, they were 1% high and 2% for 50 bond lengths, and 1% high and 13% for 53 coordination numbers. No formation energy or thermal conductivity was compared.", "properties": {"density": {"bar": "met", "least_change_taken_as_resolved": "12%"}, "Young's modulus": {"bar": "missed, with an error in a change of 21% (23% among films), against a bar of 11% and 64% for predicting no change", "least_change_taken_as_resolved": "26%"}, "refractive index": {"bar": "missed, with an error in a change of 4.1% among films, against a bar of 3.5% and 19% for predicting no change", "least_change_taken_as_resolved": "7%"}, "dielectric constant κ": {"bar": "missed, with an error in a change of 37% (45% among films), against a bar of 15% and 90% for predicting no change", "least_change_taken_as_resolved": "57%"}, "Tauc gap": {"bar": "missed, with an error in a change of 23%, against a bar of 9% and 39% for predicting no change", "least_change_taken_as_resolved": "26%"}, "mean bond length": {"bar": "missed, with an error in a change of 2.7% among films, against a bar of 2% and 22% for predicting no change", "least_change_taken_as_resolved": "4%"}, "mean coordination number": {"bar": "missed, with an error in a change of 13% (15% among films), against a bar of 10% and 69% for predicting no change", "least_change_taken_as_resolved": "17%"}}}, "atoms_in_the_cell": {"Al": 2, "Hf": 22, "O": 65, "Si": 9}, "density_g_per_cm3": 7.155, "mean_coordination": 5.576, "mean_bond_length_angstrom": 1.997, "formation_energy_ev_per_atom": -3.477, "static_dielectric_constant": 14.492, "refractive_index": 1.911, "tauc_gap_ev": 5.782, "electronic_dielectric_constant": 3.563, "hse06_gap_between_levels_at_gamma_ev": 5.686, "failures": ["It gave no elastic constants. They came out unstable, which this method's noise can cause."], "structure_from_the_learned_potential": {"cubic_cell_side_angstrom": 10.719, "positions_angstrom": {"Al": [[2.373, 10.364, 8.124], [0.095, 10.229, 6.027]], "Hf": [[1.366, 2.359, 7.782], [3.843, 0.65, 2.237], [6.898, 5.697, 5.045], [6.229, 8.788, 3.824], [6.618, 3.309, 7.354], [7.021, 6.291, 1.072], [1.549, 5.67, 7.632], [3.722, 3.305, 5.285], [1.927, 3.951, 2.356], [0.421, 7.162, 4.355], [7.291, 2.97, 0.097], [6.462, 9.899, 0.771], [8.609, 8.336, 6.629], [5.014, 6.334, 8.45], [5.487, 3.781, 2.648], [4.509, 0.365, 5.9], [10.186, 4.116, 9.935], [3.799, 7.908, 5.712], [0.19, 1.567, 0.79], [9.928, 4.253, 5.727], [4.779, 1.247, 9.644], [9.502, 5.114, 2.49]], "O": [[6.496, 10.49, 5.581], [9.456, 3.475, 3.748], [10.691, 8.692, 2.593], [8.474, 4.698, 0.772], [2.451, 9.864, 2.289], [9.662, 1.315, 2.33], [10.688, 4.125, 7.785], [8.107, 4.204, 8.884], [9.248, 5.94, 4.474], [4.153, 4.699, 9.258], [8.434, 9.418, 0.884], [0.762, 2.409, 9.673], [9.658, 6.07, 9.687], [3.183, 9.711, 6.707], [5.954, 2.86, 9.229], [5.214, 6.978, 4.591], [10.558, 8.467, 5.878], [3.076, 4.877, 1.055], [0.076, 2.334, 6.029], [4.37, 0.011, 0.388], [6.198, 7.924, 1.912], [6.906, 6.403, 9.626], [8.236, 9.144, 3.462], [8.052, 1.47, 4.479], [4.991, 2.304, 6.63], [0.607, 5.769, 5.871], [7.341, 7.732, 5.332], [8.888, 7.032, 1.855], [1.66, 3.021, 4.209], [5.312, 8.146, 7.449], [7.342, 2.669, 2.264], [5.927, 4.635, 0.855], [1.985, 1.974, 1.738], [2.253, 7.595, 4.583], [0.811, 0.192, 7.506], [5.84, 8.817, 9.912], [0.707, 5.626, 2.99], [7.702, 1.691, 7.072], [3.376, 6.453, 7.132], [4.72, 2.358, 1.485], [2.638, 9.382, 9.475], [7.085, 5.38, 3.013], [1.553, 4.957, 9.624], [3.657, 4.293, 3.464], [9.067, 10.399, 6.121], [1.423, 7.946, 0.589], [2.513, 3.889, 6.942], [6.733, 0.968, 10.639], [5.716, 10.418, 2.575], [1.189, 7.421, 8.568], [4.461, 9.495, 4.598], [2.538, 1.547, 6.012], [2.986, 1.273, 8.64], [5.698, 3.995, 4.779], [8.033, 4.224, 6.082], [0.491, 10.38, 0.585], [8.544, 6.527, 7.436], [0.142, 3.898, 1.227], [5.333, 10.717, 8.119], [0.748, 0.257, 4.578], [5.965, 5.316, 7.079], [7.633, 9.26, 8.057], [3.358, 6.883, 9.976], [4.206, 1.551, 4.167], [9.164, 2.381, 10.524]], "Si": [[8.611, 2.152, 3.167], [8.292, 5.863, 8.881], [3.026, 5.249, 10.253], [6.062, 9.264, 8.386], [9.037, 8.666, 2.168], [7.823, 0.681, 5.85], [1.184, 9.27, 1.522], [2.065, 7.952, 9.815], [1.224, 1.703, 5.016]]}}, "structure_relaxed_by_dft": {"cubic_cell_side_angstrom": 10.696, "positions_angstrom": {"Al": [[2.38, 10.363, 8.119], [0.111, 10.198, 6.014]], "Hf": [[1.367, 2.366, 7.768], [3.846, 0.637, 2.247], [6.911, 5.698, 5.042], [6.225, 8.793, 3.835], [6.601, 3.318, 7.353], [6.999, 6.268, 1.079], [1.549, 5.672, 7.592], [3.72, 3.322, 5.268], [1.913, 3.956, 2.348], [0.408, 7.147, 4.332], [7.271, 2.936, 0.101], [6.41, 9.834, 0.763], [8.603, 8.332, 6.648], [5.011, 6.37, 8.433], [5.484, 3.742, 2.641], [4.501, 0.387, 5.907], [10.161, 4.094, 9.908], [3.781, 7.92, 5.683], [0.195, 1.561, 0.789], [9.907, 4.238, 5.724], [4.735, 1.297, 9.723], [9.465, 5.08, 2.484]], "O": [[6.481, 10.469, 5.612], [9.425, 3.447, 3.741], [10.668, 8.665, 2.587], [8.44, 4.678, 0.769], [2.453, 9.838, 2.305], [9.641, 1.279, 2.33], [10.665, 4.119, 7.756], [8.101, 4.192, 8.865], [9.211, 5.906, 4.468], [4.174, 4.7, 9.219], [8.398, 9.363, 0.852], [0.754, 2.394, 9.656], [9.652, 6.056, 9.684], [3.165, 9.706, 6.692], [5.948, 2.849, 9.218], [5.227, 7.004, 4.594], [10.54, 8.439, 5.868], [3.064, 4.864, 1.037], [0.079, 2.327, 6.011], [4.354, 10.642, 0.404], [6.186, 7.911, 1.926], [6.899, 6.382, 9.61], [8.225, 9.156, 3.447], [8.023, 1.452, 4.492], [4.991, 2.324, 6.593], [0.614, 5.742, 5.831], [7.373, 7.727, 5.314], [8.859, 7.005, 1.874], [1.645, 3.034, 4.194], [5.298, 8.157, 7.393], [7.32, 2.634, 2.267], [5.902, 4.615, 0.86], [1.995, 1.968, 1.741], [2.242, 7.571, 4.544], [0.82, 0.204, 7.489], [5.789, 8.738, 9.868], [0.692, 5.601, 2.983], [7.7, 1.699, 7.096], [3.369, 6.466, 7.1], [4.713, 2.33, 1.371], [2.639, 9.368, 9.458], [7.064, 5.345, 3.005], [1.56, 4.919, 9.571], [3.654, 4.272, 3.424], [9.065, 10.379, 6.128], [1.428, 7.915, 0.597], [2.516, 3.892, 6.926], [6.702, 0.939, 10.622], [5.727, 10.418, 2.574], [1.171, 7.408, 8.547], [4.448, 9.516, 4.581], [2.552, 1.56, 5.985], [2.982, 1.298, 8.632], [5.677, 4.019, 4.76], [8.007, 4.203, 6.07], [0.499, 10.349, 0.58], [8.535, 6.502, 7.413], [0.132, 3.868, 1.223], [5.282, 0.03, 8.146], [0.76, 0.249, 4.566], [5.957, 5.322, 7.069], [7.599, 9.269, 8.049], [3.344, 6.866, 9.936], [4.219, 1.585, 4.131], [9.143, 2.362, 10.507]], "Si": [[8.591, 2.115, 3.174], [8.285, 5.853, 8.869], [3.028, 5.227, 10.21], [6.021, 9.274, 8.363], [9.013, 8.648, 2.153], [7.814, 0.68, 5.878], [1.187, 9.242, 1.527], [2.053, 7.941, 9.793], [1.226, 1.704, 4.993]]}}, "run_times": ["melt and quench on the learned potential PET-MAD-S 1.6 (with VASP's single points, to correct its pressure), 6 runs (98 to 101 atoms): 3,438 to 6,600 s each on 4 vCPUs (AMD EPYC, Intel Xeon).", "r²SCAN+rVV10 relaxation in VASP, 6 runs (98 to 101 atoms): 397 to 905 s each on 16 vCPUs (AMD EPYC, Intel Xeon).", "r²SCAN response to a field in VASP, 4 runs (98 to 101 atoms): 733 to 1,504 s each on 16 vCPUs (AMD EPYC, Intel Xeon).", "r²SCAN+rVV10 force constants in VASP, 4 runs (98 to 101 atoms): 495 to 974 s each on 16 vCPUs (AMD EPYC, Intel Xeon).", "r²SCAN+rVV10 elastic constants in VASP, 5 runs (99 to 101 atoms): 949 to 1,367 s each on 16 vCPUs (AMD EPYC, Intel Xeon).", "HSE06 levels in VASP, 4 runs (98 to 101 atoms): 151 to 201 s each on 16 vCPUs (AMD EPYC).", "r²SCAN optical spectrum in VASP, 4 runs (98 to 101 atoms): 595 to 964 s each on 16 vCPUs (AMD EPYC).", "r²SCAN+rVV10 elastic constants in VASP, with no result: 1,303 s on 16 vCPUs (AMD EPYC)."]}